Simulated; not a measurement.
{"fragment": "Al(acac)(CH3)", "formula": "AlC6H10O2", "abbreviations": {"acac": "acetylacetonate, C5H7O2"}, "face": "Pt(111)", "about": "Part of a network of reactions for the thermal atomic layer deposition of Pt on itself. The slab was cut from the crystal at rev-vdW-DF2's lattice (a = 3.954 Å), and is 6.8 Å thick, with its lowest 50% of atoms held. In rev-vdW-DF2's tests of this slab with Cl, CO and an adatom, a finer k-mesh than the energies' moved an energy of adsorption by up to 0.02 eV (1.5%), a wider cell (where the site was the same) by 0.03 eV (1.7%), and more held layers by 0.04 eV (2.7%), where the percentages are of those energies' mean size.", "method": "Plane-wave PAW DFT. rev-vdW-DF2 made the structures and vibrations, from starts that learned potentials proposed, and r²SCAN+rVV10, optB88-vdW and RPBE are single points on those structures. optB88-vdW is close kin to rev-vdW-DF2, so their agreement shows little, and RPBE has no dispersion, so it binds large fragments too weakly. A star marks what is adsorbed. Each fragment is alone in its cell on a clean face, where a film that grows is crowded and rough. Energies are electronic, with no zero-point energy unless they say so. The slab is Pt76, with its lowest 38 atoms held, in a cell of 1.29 nm² by 25 Å, with a dipole correction. Its k-mesh is 2×2 shifted for structures and 3×3 shifted for energies, which are extrapolated from a Gaussian smearing of 0.2 eV. Each energy had a search for lower electronic states. rev-vdW-DF2's also tested for a magnet, and the other methods have spin only where it found one. Free molecules and solids were relaxed in rev-vdW-DF2 too, in cells and meshes of their own, and each method has one cutoff for them and the slab. Atoms count as bonded within 1.22 times the sum of their covalent radii plus 0.1 Å, and hollows of different stacking aren't told apart. Wavenumbers are with the slab held still, so by the reduced mass the stretch of a bond to one of its atoms is too low, by up to about half where that atom is much the lighter.", "search": "The learned potential PET-MAD relaxed 112 starts, which were made by docking it at random sites. It then tried 96 changes to the lowest. Another learned potential relaxed 144 more starts. DFT relaxed 5 of the proposed structures.", "known_errors": ["Against 9 binding energies of H, O and small molecules on Ru, Rh and Ir, derived from measurements, the mean absolute error was 0.33 eV (29% of the mean size) in rev-vdW-DF2, 0.49 (43%) in r²SCAN+rVV10, 0.33 (29%) in optB88-vdW and 0.29 (25%) in RPBE. In rev-vdW-DF2, all of them were too strong. RPBE's error is mostly that of NH₃ and two alkanes, which it binds too weakly or not at all. In rev-vdW-DF2, 7 differences between them of over 0.2 eV (0.61 on average) were 25% off, and 100% had the right sign. So rev-vdW-DF2 missed our pass mark (0.2 eV and 25%, with differences under 50% off and 85% right in sign). Trends between faces are barely tested. No measured case had a halogen, a precursor or a large ligand, or was on Mo or a compound.", "In all 26 whole reactions that were checked against tabulated enthalpies (of metal halides, carbonyls and RuO₄), all four methods put the way from the gaseous precursor to the film too far uphill, by a mean 1.6 to 1.9 eV a molecule (47% to 57% of the mean size). Their spread doesn't show this error, and how it's shared among the steps is unknown.", "A random 75 early fragments were searched again, about three times as hard and from another seed. In rev-vdW-DF2 that found a state over 0.1 eV lower (3% of a mean formation energy) in 6 of them, by at most 0.8 eV. The larger ones among them had had about 50 to 65 starts on PET-MAD, where later ones have 112."], "first_starts_that_became_something_else_on_PET-MAD": {"Al(acac)* + CH3*": 1}, "formation_energy_eV": {"reaction": "Al(solid) + 6 CH4(g) + 2 H2O(g) → Al(acac)(CH3)* + 9 H2(g)", "rev-vdW-DF2": 1.61, "r²SCAN+rVV10": 1.81, "optB88-vdW": 1.24, "RPBE": 4.15, "range": "2.91 eV, 132% of their mean size (0.57 eV without RPBE)", "signs": "agree"}, "in_rev-vdW-DF2": {"bonded": "Al to 3 Pt; C to 1 Pt", "bonds_to_the_slab_Å": {"Al1–Pt(s)": [2.47, 2.52, 2.56], "C2–Pt(s)": [2.14]}, "own_bonds_Å": {"Al1–C2": 2.3, "C6–C10": 1.49, "Al1–O11": 1.82, "C10–O11": 1.3, "C10–C12": 1.4, "C12–C14": 1.41, "C14–C15": 1.49, "Al1–O19": 1.83, "C14–O19": 1.3}, "bader_charge_e": 1.26, "bader_charges_e": {"Al1": 2.36, "C2": -0.3, "C6": 0.01, "C10": 0.7, "O11": -1.29, "C12": -0.04, "C14": 0.72, "C15": 0.01, "O19": -1.28}, "work_function_eV": {"clean": 5.95, "with_it": 4.58}, "d_band_centre_of_the_bonded_atoms_when_clean_eV": -2.18, "largest_move_of_a_slab_atom_Å": 0.29, "wavenumbers_cm-1": "11 42 61 73 84 123 123 134 153 161 168 189 235 242 270 374 387 411 441 529 536 617 630 697 721 788 791 930 935 996 1005 1006 1013 1166 1225 1285 1328 1341 1344 1367 1400 1408 1420 1424 1442 1501 1520 2823 2887 2900 2969 2994 2998 3035 3057 3057 3122", "poses_and_their_eV_above_it_on_the_structures_mesh": [["Al to 3 Pt; C to 1 Pt", 0.0], ["Al to 1 Pt; C to 1 Pt (×2)", 0.09], ["Al to 1 Pt; C to 1 Pt", 0.11], ["Al to 3 Pt; C to 1 Pt", 0.14]], "structure_Å": "Al1 0.00 0.00 1.96; C2 1.08 1.99 2.39; H3 1.37 1.15 3.06; H4 1.96 2.64 2.42; H5 0.21 2.52 2.80; C6 0.55 -3.47 3.88; H7 -0.10 -4.13 4.47; H8 0.77 -3.96 2.91; H9 1.51 -3.32 4.39; C10 -0.08 -2.15 3.58; O11 0.71 -1.25 3.07; C12 -1.45 -1.91 3.80; H13 -2.06 -2.72 4.21; C14 -2.04 -0.66 3.61; C15 -3.47 -0.40 3.94; H16 -3.58 0.57 4.44; H17 -3.91 -1.20 4.55; H18 -4.03 -0.33 2.99; O19 -1.40 0.35 3.08; Pt(s) -1.48 -0.05 -0.02; Pt(s) 1.17 -1.18 0.01; Pt(s) 0.85 1.68 0.28"}, "run_times": ["a search for a fragment's poses with the learned potential PET-MAD (95 atoms): 1,155 s on 16 vCPUs (Intel Xeon).", "relaxations with a learned potential, and not DFT (95 atoms): 16 s on one shared H100.", "rev-vdW-DF2 relaxation of a slab, 6 runs (76 to 95 atoms): 85 to 376 s each on 16 vCPUs (AMD EPYC, Intel Xeon).", "rev-vdW-DF2 single point on a slab, with a search for lower electronic states, 4 runs (76 to 95 atoms): 26 to 838 s each on 16 vCPUs (AMD EPYC).", "r²SCAN+rVV10 single point on a slab, with a search for lower electronic states, 2 runs (76 to 95 atoms): 201 to 403 s each on 16 vCPUs (AMD EPYC, Intel Xeon).", "optB88-vdW single point on a slab, with a search for lower electronic states, 2 runs (76 to 95 atoms): 85 to 106 s each on 16 vCPUs (AMD EPYC).", "RPBE single point on a slab, with a search for lower electronic states, 2 runs (76 to 95 atoms): 88 to 145 s each on 16 vCPUs (Intel Xeon).", "rev-vdW-DF2 force constants of an adsorbate by finite differences in the DFT code, 4 runs (95 atoms): 867 to 2,486 s each on 16 vCPUs (Intel Xeon)."]}